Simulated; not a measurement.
{"material": "amorphous Zr₅₃Al₄₇ oxide", "nominal_atomic_percent": {"Al": 17.0, "O": 63.83, "Zr": 19.17}, "how_its_cells_were_made": "The learned potential PET-MAD-S 1.6 cooled 6 melts of about 100 atoms (starting temperature 3500 to 3800 K) at 77 to 83 K/ps, with its pressure corrected to DFT's, to 45% of their starting temperature, and then to 300 K in a few ps. VASP, in r²SCAN+rVV10 without spin, then relaxed each glass's atoms and volume at 0 K. Springs kept the hot anions from pairing. So fast a quench leaves more disorder than a real glass has, and the composition may really crystallise or unmix.", "cell": "Number 1 of 6. One cell's values scatter about the glass's.", "atoms_in_the_cell": {"Al": 16, "O": 62, "Zr": 19}, "structure": {"method": "A learned potential's quench, last relaxed in r²SCAN+rVV10 by our DFT code.", "cubic_cell_side_angstrom": 10.402, "positions_angstrom": {"Al": [[6.7, 7.6, 9.57], [7.74, 4.33, 7.21], [3.95, 7.03, 9.2], [8.88, 6.89, 7.29], [5.71, 6.15, 6.62], [9.68, 3.85, 4.76], [4.8, 2.52, 0.52], [5.6, 2.82, 7.74], [0.89, 8.26, 1.18], [8.71, 5.26, 10.24], [8.91, 9.36, 9.54], [0.43, 6.78, 3.84], [5.06, 8.15, 3.99], [9.69, 1.12, 3.43], [2.29, 0.66, 1.32], [3.54, 5.28, 4.24]], "O": [[0.04, 3.0, 9.07], [4.1, 5.94, 5.86], [0.54, 1.16, 7.11], [9.19, 7.64, 3.11], [7.67, 5.9, 6.26], [8.53, 3.68, 0.67], [3.48, 3.37, 4.54], [1.08, 6.87, 2.2], [0.94, 8.28, 4.71], [4.59, 2.67, 9.18], [3.73, 8.63, 8.34], [7.34, 2.75, 8.12], [2.17, 4.33, 9.65], [8.6, 0.36, 6.58], [1.94, 7.92, 10.24], [3.55, 10.23, 0.27], [5.17, 7.83, 0.15], [5.66, 3.89, 1.22], [3.02, 4.78, 2.5], [10.32, 9.29, 8.39], [5.79, 1.3, 1.38], [3.06, 2.37, 0.86], [6.29, 2.73, 3.93], [1.85, 9.11, 6.87], [8.59, 1.09, 1.83], [0.67, 1.49, 2.2], [2.55, 6.31, 8.15], [8.18, 7.93, 8.62], [6.12, 9.66, 7.34], [8.56, 10.17, 3.95], [1.57, 9.58, 2.1], [8.71, 5.25, 8.43], [9.62, 5.54, 4.35], [5.59, 6.79, 8.3], [3.0, 0.79, 8.04], [5.59, 10.14, 4.65], [3.12, 1.13, 2.99], [8.94, 0.8, 9.58], [0.23, 6.5, 7.02], [5.07, 1.7, 6.51], [0.8, 3.85, 1.48], [0.9, 3.23, 4.54], [7.17, 5.16, 2.89], [9.74, 8.88, 0.68], [4.71, 6.44, 3.33], [3.89, 5.86, 0.24], [3.68, 8.47, 5.23], [1.98, 3.48, 7.33], [9.16, 3.53, 6.41], [6.59, 8.2, 2.76], [1.28, 0.88, 10.16], [4.09, 9.05, 2.75], [0.03, 5.78, 10.17], [7.28, 6.25, 0.27], [5.93, 4.39, 7.01], [8.82, 8.18, 5.98], [8.93, 2.75, 3.65], [1.9, 5.96, 4.63], [6.23, 7.57, 5.29], [0.62, 0.53, 4.62], [7.25, 9.22, 0.21], [3.1, 0.61, 5.39]], "Zr": [[2.08, 3.03, 2.82], [5.17, 9.63, 1.14], [7.28, 2.9, 2.25], [0.75, 5.01, 8.35], [1.81, 2.09, 5.93], [2.35, 7.09, 6.29], [1.91, 9.52, 8.95], [5.53, 5.91, 1.5], [7.79, 6.56, 4.11], [2.39, 9.65, 3.96], [9.95, 2.14, 0.55], [1.92, 5.49, 0.87], [9.13, 1.82, 7.86], [8.29, 9.2, 2.14], [10.37, 9.6, 6.21], [4.78, 1.71, 4.48], [4.23, 9.98, 6.87], [7.22, 9.55, 5.73], [2.39, 2.41, 9.15]]}}, "density": {"method": "The volume that VASP's r²SCAN+rVV10 gave after the learned potential's quench.", "known_error": "It was 4% from the measured density (root mean square) in 45 oxide glasses and dense films.", "g_per_cm3": 4.66}, "thermal_conductivity": {"method": "Calculated by the harmonic theory of Allen and Feldman, in r²SCAN+rVV10 without spin, by our plane-wave PAW DFT code. That relaxed the cell's atoms again at its volume, to 0.003 eV/Å, and found its force constants by perturbation theory, at 500 eV and Γ. They were interpolated to 4×4×4 wavevectors, with the long-ranged forces of the Born charges. A mode's diffusivity sums its couplings to the others by the heat flux, and we gave that sum's delta function a Gaussian's standard deviation of 1.4 meV, which is four spacings of the lower half of the modes. The modes have Bose–Einstein statistics, and the structure is frozen at every temperature. Anharmonicity, the long free paths of sound waves, any electrons' heat and a film's interfaces are left out.", "known_error": "It usually reads low, and it failed its check on films. For about 55 bulk oxide glasses at room temperature, it gave a median 0.8 of the measured value, and 0.65 to 1.1 for eight in ten. About a quarter of those were measured as diffusivities, which we multiplied by our own heat capacities. For 19 oxide and nitride films the median was 0.8 too, but that range was 0.5 to 1.6, and it predicted the changes between one laboratory's films no better than assuming none. In–Zn and In–Ga–Zn oxides read 0.45 to 0.75, and no oxide of Hf or Zr could be checked. Other temperatures are nearly unchecked, and the cold values can be much lower still, as Si₃N₄'s was at 100 K.", "at_300_k_w_per_m_k": 1.08, "along_x_y_and_z_at_300_k_w_per_m_k": [1.14, 1.03, 1.06], "by_temperature_w_per_m_k": {"100 K": 0.45, "150 K": 0.679, "200 K": 0.855, "250 K": 0.984, "300 K": 1.08, "400 K": 1.2, "500 K": 1.26, "600 K": 1.3}}, "dielectric_response": {"method": "Perturbation theory in r²SCAN+rVV10 by our DFT code, on a shifted 2×2×2 mesh, with the ions' part from the harmonic modes at Γ. One soft mode can dominate that part in a cell.", "known_error": "These weren't themselves checked against measurements. In 356 oxide cells both constants were a median 2% above those of a method in VASP, whose static constant erred by about 25% against measured oxides. That one was 1.6 to 1.8 times too high for five of nine films with much La or Zr, and only 0.4 to 0.6 of the four highest measured constants, those of Nb₂O₅, SrTa₂O₆, LaLuO₃ and a bismuth borate.", "electronic_dielectric_constant": 3.94, "static_dielectric_constant": 15.6, "mean_born_charges_e": {"Al": 3.02, "O": -2.27, "Zr": 4.88}}, "run_times": ["r²SCAN+rVV10 relaxation, perturbation theory with a field and Allen–Feldman sums in our DFT code (97 atoms): 406 s on 16 vCPUs (AMD EPYC)."]}